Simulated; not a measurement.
{"formula": "In4SiS4", "space_group": "Cc", "property": "band gap under pressure", "method": {"name": "r²SCAN+rVV10, from cells of slightly less and more volume with the shape and atoms relaxed, at 0 K", "program": "dft", "known_error": "In our tests of r²SCAN on nine mostly stiff crystals without moments, the gap's dE/d ln V was on average 1.0 eV from the measured one and its dE/dP 7 meV per GPa, though a soft crystal's error per GPa can be many times that."}, "caution": "The crystal's structure or ground state is in some doubt; see the notes after the results.", "values": {"gap_slope_with_pressure_meV_per_GPa": -113, "gap_slope_with_log_volume_eV": 2.66, "least_direct_gap_slope_with_log_volume_eV": 2.36, "hydrostatic_bulk_modulus_GPa": 23.5}, "structure": {"cell": {"a": 13.619, "b": 10.829, "c": 6.843, "beta": 115.15}, "sites": [["In", "4a", 0, 0.1101, 0], ["In", "4a", 0.1755, 0.3877, 0.2787], ["In", "4a", 0.0449, 0.3902, 0.5886], ["In", "4a", 0.2329, 0.1072, 0.4587], ["Si", "4a", 0.3114, 0.2576, 0.9741], ["S", "4a", 0.1522, 0.19, 0.7898], ["S", "4a", 0.3097, 0.4426, 0.0816], ["S", "4a", 0.4018, 0.2462, 0.7841], ["S", "4a", 0.3974, 0.1483, 0.2538]], "relaxed_in": "r²SCAN+rVV10", "starting_structure": "a guess, made by putting other elements into another crystal's structure, and relaxing or resizing it with learned potentials"}, "ground_state": {"method": "r²SCAN+rVV10", "program": "dft", "energy_above_hull_meV_per_atom": 93, "band_gap_eV": 0.98, "magnetic_order": "none"}, "notes_on_the_results": {"notes": ["With 2% less and more volume (steps of 0.02 in ln V), and the shape and atoms relaxed, the pressure changes by +0.50 and −0.44 GPa, which is a bulk modulus of 23.5 GPa. Each 1% of volume changes a by 0.21%, b by 0.40% and c by 0.42%, and the angles too.", "The r²SCAN+rVV10 gap changes by −55 meV when squeezed and by +52 meV when stretched, so dE/d ln V is 2.66 eV and dE/dP is −113.1 meV per GPa.", "The least direct gap changes by −48 meV when squeezed and by +46 meV when stretched, so its dE/d ln V is 2.36 eV and its dE/dP is −100.3 meV per GPa.", "The remaining notes are on the crystal's structure and ground state.", "The crystal's relaxation moved far from the starting structure.", "At its size, the gap in r²SCAN+rVV10 is typically 20 to 40% too narrow, by our tests, and can be under half the real one."]}, "run_times": {"this_property": ["r²SCAN+rVV10 relaxation in a fixed cell, 9 runs (18 atoms, 96 k-points): from 41 s (4 steps) to 1.7 min (6 steps) on 16 vCPUs (AMD EPYC), summing to 10 min.", "r²SCAN+rVV10 single point with band energies, 3 runs (18 atoms, bands at 53 k-points): from 17 s (24 k-points) to 23 s (60 k-points) on 16 vCPUs (AMD EPYC), summing to 57 s.", "Together these used 3.0 vCPU-hours."]}}